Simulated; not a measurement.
{"formula": "BiSc(PO4)2", "space_group": "P-3m1", "property": "electric field gradients and quadrupole couplings", "method": {"name": "r²SCAN", "program": "dft", "known_error": "In our tests on 74 crystals, 83 quadrupole couplings of various elements lay typically 10% from the measured ones, and within 25% four times in five, though small ones can be far off."}, "notes": ["The gradients are for atoms at rest. Vzz is the tensor's principal value of largest size. A coupling is the size of eQVzz/h, for the isotope's tabulated quadrupole moment Q (Stone, IAEA, INDC(NDS)-0833, 2021, and for Bi arXiv:2503.19488). A site's number counts its element's sites in the structure's order. The gradients are calculated with harder PAW data than usual, which can change the gradients at elements other than Bi by about a tenth.", "Spin–orbit coupling is left out, which can move the gradients at and beside Bi. In our tests it moved some heavy elements' by next to nothing, and Bi's in Bi₂Se₃ by over half.", "The remaining notes are on the crystal's structure and ground state.", "With spin–orbit coupling a gap in r²SCAN is usually too narrow, so it needn't be nearer the real one than the gap without."], "structure": {"cell": {"a": 5.178, "c": 6.727}, "sites": [["Bi", "1a", 0, 0, 0], ["Sc", "1b", 0, 0, 0.5], ["P", "2d", "1/3", "2/3", 0.2148], ["O", "2d", "1/3", "2/3", 0.9895], ["O", "6i", 0.1716, 0.8284, 0.2932]], "relaxed_in": "r²SCAN", "starting_structure": "a calculated one from the Alexandria database"}, "values": {"sites": {"Bi": {"Vzz_1e21_V_per_m2": -25.2, "asymmetry": 0.0, "Vzz_axis": "along c", "isotope": "209Bi", "quadrupole_coupling_size_MHz": 257, "highest_NQR_line_MHz": 42.8}, "Sc": {"Vzz_1e21_V_per_m2": -2.99, "asymmetry": 0.0, "isotope": "45Sc", "quadrupole_coupling_size_MHz": 15.9, "highest_NQR_line_MHz": 3.4}, "P": {"Vzz_1e21_V_per_m2": -2.61, "asymmetry": 0.0}, "O1": {"Vzz_1e21_V_per_m2": 6.44, "asymmetry": 0.0, "isotope": "17O", "quadrupole_coupling_size_MHz": 3.99, "highest_NQR_line_MHz": 1.2}, "O2": {"Vzz_1e21_V_per_m2": 8.37, "asymmetry": 0.7, "isotope": "17O", "quadrupole_coupling_size_MHz": 5.18, "highest_NQR_line_MHz": 1.44}}}, "ground_state": {"method": "r²SCAN", "program": "dft", "energy_above_hull_meV_per_atom": 93, "magnetic_order": "none"}, "notes_on_the_results": {"notes": ["By Löwdin's projections, Bi's p orbital along the axis of Vzz holds 0.48 electrons, and the two across it 0.42 each on average. These counts move charge from anions to cations, so they compare only between sites with like neighbours, and to about 0.03 electron. In our tests an imbalance of under 0.2 electron followed the gradient poorly.", "The remaining notes are on the crystal's structure and ground state.", "Without spin–orbit coupling, a wide gap in r²SCAN of an oxide of Bi is typically within about 10% of the measured edge of absorption."]}, "run_times": {"this_property": ["r²SCAN single point with electric field gradients (12 atoms, 288 k-points, 800 eV cutoff): 18 s on 4 vCPUs (AMD EPYC).", "r²SCAN single point (12 atoms, 288 k-points): 13 s on 4 vCPUs (AMD EPYC).", "Together these used 2.1 vCPU-minutes."]}}